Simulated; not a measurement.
{"material": "amorphous SiO₂/largely crystalline HfO₂ with an oxide layer of Gd, at 3.6×10¹⁴ cations/cm²", "family": "thinner and thicker dipole layers between amorphous silica and largely crystalline hafnia", "design": {"dopant": "Gd", "codopant": null, "share": 50, "cations": 4}, "added_cations_1e14_per_cm2": {"Gd": 3.63}, "method": "Learned potentials made this structure. NEP89 quenched the two films, and PET-MAD relaxed them, and then, with every mass set to 25 u, melted the middle of the stack at 5000 K, held it at 3200 K for 4.5 ps, cooled it to 1400 K in 9 ps and then to 100 K, and relaxed it. r²SCAN in VASP at 420 eV (PAW, Γ point, dipole correction) then relaxed it for up to 12 steps, towards 0.12 eV/Å. Atoms tagged 0 stayed where the potentials put them, and those tagged 2 moved as one body. A threshold shift is the vacuum step of a blank, which is the same stack with a layer of HfO₂, less this stack's. The learned potential is poor for open 4f shells, so it melted Y in place of Gd, and only the DFT relaxation tells the two apart. There Gd is trivalent, with its 4f electrons held in the core, so their levels are left out of the gap. Our DFT code has no PAW file of Eu, Gd or Yb with 4f in the core, so VASP calculated these cells. The undoped ones are our DFT code's. The blank's layer has as many cations as this one. What HSE06 adds to the blank is taken from a blank with eight. No cell was tested for whether bonds still join the silica to the hafnia.", "check_against_measurements": "At this dose the method failed its check. With La, Al and Y, mean shifts from the blank were 0.165 V off, where predicting no shift gives 0.166, though the three came out in the measured order. From the stack with no layer, which wasn't the check's zero, they were 0.05 V off. The measured values were interpolated or scaled from other doses, and the other elements and quantities are unchecked at this one. Measured with Gd alone, in other stacks: about −0.35 V from a cap of unknown dose, though +0.11 V without the gate's silicon overlayer (Caraveo-Frescas et al., Applied Physics Letters, 2012).", "limits": "There is no silicon channel, gate metal or fixed charge, and the layer was put at the interface by hand. The potentials have no explicit long-range electrostatics. PET-MAD's energies favour large dipoles more than r²SCAN's do, so it probably exaggerates differences between layers. The slab's free faces can set its gap. The melt's height is fixed by an assumed volume for each oxide, which the added thickness mostly repeats.", "note": "This is one small glass. Its step scatters from glass to glass by 0.6 to 1.2 V, depending on the layer, so only the mean of many is a prediction. A state's shares are of its weight inside VASP's PAW spheres, and another division would give other shares.", "zero_of_the_shifts": "The blank only adds HfO₂ to HfO₂, which should shift nothing, yet its vacuum step lies 0.21 ± 0.05 V from that of the stack with no layer, for an unknown cause. So the zero of these shifts is unsure by about that much, and those from the blank were mostly more negative than the measured ones.", "threshold_shift_of_all_cells_V": {"mean": -0.266, "standard_error": 0.08, "cells": 127, "mean_from_the_stack_with_no_layer": -0.051}, "r2SCAN": {"vacuum_step_hafnia_less_silica_eV": 0.05, "slab_gap_eV": 3.596, "highest_filled_state_shares": {"O": 0.93, "Si": 0.0, "Hf": 0.06, "Gd": 0.01}, "lowest_empty_state_shares": {"O": 0.25, "Si": 0.05, "Hf": 0.36, "Gd": 0.34}, "threshold_shift_V": -0.713, "largest_force_left_eV_per_angstrom": 0.383, "dopants": {"Gd": {"effective_coordination_number": 5.5, "oxygen_bond_angstrom": 2.312, "share_of_its_oxygens_on_Si": 0.58, "share_of_its_oxygens_on_Hf": 0.68}}, "Si_O_Si_bridges": 40, "oxygens_on_one_Si": 16, "O_O_bonds": 0}, "structure_from_the_learned_potentials": {"cell_angstrom": [10.5, 10.5, 28.0], "elements": "O Si Si O Si Si O O O O O O O O Si Si O Si O O Si O Si O O O O O O O O O Si Si Si Si O Si O O O O O O O O O Si Si Si O O Si O Si Si Si O O Si O Si O O O O O O O O Si O O O O Hf O Hf Hf O O Hf O O Hf O O O O O O O O O Hf O O O O Hf Hf O Hf Hf Hf O O Hf O Hf O O Hf Hf Hf O Hf O Hf Hf O Hf O O O O O O O O O O O O Hf O O Hf O O Hf Hf O O O O O Gd O O Gd Gd O Gd", "tags": "0011110101001001111010101000011110000011100111111000010001011110000010012121122121112112222211121212122112222122222112121111111221211112222112121111111111", "positions_angstrom": [[3.792, 8.636, 7.768], [7.759, 6.128, 6.035], [9.613, 1.148, 9.562], [1.571, 8.863, 14.49], [10.388, 8.807, 8.973], [1.478, 10.299, 10.842], [2.529, 9.743, 5.839], [4.276, 4.932, 9.986], [0.84, 8.974, 7.642], [9.643, 7.4, 8.964], [9.82, 1.981, 8.171], [0.315, 0.647, 6.151], [0.876, 8.91, 10.287], [5.934, 2.507, 5.745], [5.158, 8.145, 8.51], [0.548, 9.823, 13.711], [6.888, 5.589, 11.752], [3.18, 1.238, 9.17], [0.228, 0.705, 14.51], [5.305, 6.587, 8.127], [4.54, 3.437, 10.624], [7.894, 6.068, 7.646], [8.468, 8.287, 12.703], [7.062, 10.428, 5.699], [5.996, 2.882, 9.949], [6.581, 5.103, 5.587], [7.075, 1.338, 7.897], [5.059, 8.904, 5.462], [7.426, 7.683, 5.626], [5.326, 8.346, 10.09], [4.84, 9.438, 12.301], [6.167, 0.336, 10.33], [8.495, 5.757, 11.544], [0.003, 4.905, 6.174], [1.467, 10.311, 6.924], [2.9, 5.617, 5.968], [6.392, 8.9, 7.767], [5.436, 4.038, 6.052], [7.776, 7.439, 13.876], [7.329, 9.04, 11.814], [8.533, 1.825, 10.526], [0.161, 3.307, 6.021], [8.515, 2.015, 5.848], [9.171, 7.208, 11.701], [0.524, 1.041, 10.446], [5.012, 3.27, 12.162], [3.228, 2.599, 10.096], [5.131, 5.042, 16.163], [6.081, 1.445, 9.147], [7.073, 1.446, 6.278], [10.377, 5.223, 7.773], [4.625, 1.343, 8.476], [3.629, 8.592, 6.132], [8.832, 5.15, 10.046], [6.535, 8.962, 6.128], [9.963, 1.967, 6.551], [4.356, 5.309, 8.392], [4.576, 8.809, 18.965], [9.2, 5.596, 5.453], [7.252, 10.145, 16.926], [2.975, 0.052, 10.277], [5.93, 9.453, 11.12], [9.359, 10.072, 9.113], [1.372, 5.433, 5.5], [4.016, 4.548, 5.381], [2.956, 5.472, 7.594], [5.168, 4.098, 7.668], [2.117, 0.875, 7.998], [2.938, 2.535, 14.241], [3.246, 7.139, 5.56], [9.157, 5.873, 8.626], [8.012, 10.373, 15.512], [4.243, 7.424, 22.619], [10.312, 3.29, 14.86], [0.746, 10.238, 22.574], [2.305, 2.014, 18.606], [6.083, 6.125, 16.807], [0.745, 3.619, 21.084], [4.246, 8.87, 21.097], [2.142, 0.77, 16.758], [5.997, 5.034, 20.602], [0.936, 9.608, 17.479], [5.449, 4.842, 14.551], [1.665, 10.183, 12.483], [4.244, 3.618, 21.086], [10.071, 8.525, 16.58], [4.182, 6.222, 18.744], [5.997, 10.284, 20.612], [0.744, 4.984, 22.559], [7.743, 10.238, 22.573], [7.747, 4.985, 22.559], [2.495, 5.032, 20.603], [0.538, 8.453, 18.975], [9.652, 9.314, 13.117], [2.64, 5.096, 18.42], [7.742, 2.18, 22.615], [9.197, 5.799, 16.384], [7.742, 7.425, 22.617], [7.896, 7.389, 18.741], [5.994, 6.28, 22.189], [5.846, 7.322, 18.479], [4.243, 2.178, 22.617], [0.745, 8.872, 21.099], [8.897, 1.566, 15.055], [9.671, 7.087, 17.885], [2.496, 2.504, 20.802], [9.495, 7.757, 20.807], [7.745, 8.871, 21.098], [9.494, 10.284, 20.617], [5.703, 2.441, 18.378], [5.994, 7.757, 20.806], [2.494, 10.285, 20.615], [9.494, 6.279, 22.189], [9.493, 1.037, 22.198], [2.494, 6.28, 22.189], [9.393, 1.876, 16.901], [9.182, 1.371, 18.829], [0.745, 2.18, 22.614], [2.243, 6.967, 15.757], [5.994, 1.033, 22.196], [7.4, 2.316, 13.886], [9.806, 5.194, 14.658], [5.359, 3.463, 16.608], [4.397, 0.204, 14.886], [6.23, 0.955, 17.056], [0.976, 6.088, 14.489], [7.648, 2.741, 18.974], [9.494, 2.505, 20.803], [4.249, 10.236, 22.571], [3.55, 5.506, 16.276], [4.246, 4.984, 22.559], [4.042, 3.556, 18.993], [0.632, 0.816, 18.749], [3.972, 7.621, 14.378], [1.571, 2.322, 15.511], [9.496, 5.032, 20.601], [5.993, 2.505, 20.803], [7.743, 3.619, 21.084], [2.495, 7.758, 20.807], [2.59, 8.636, 16.859], [3.526, 9.439, 13.767], [2.495, 1.035, 22.197], [1.065, 3.61, 19.069], [0.745, 7.424, 22.618], [2.308, 3.336, 17.014], [8.232, 10.246, 18.224], [1.266, 6.256, 17.433], [4.304, 10.031, 17.209], [9.048, 4.717, 12.682], [6.259, 8.87, 16.955], [7.426, 3.122, 11.844], [5.046, 2.492, 14.417], [4.162, 1.147, 18.625], [5.829, 6.622, 13.471]]}, "structure_after_r2SCAN": {"cell_angstrom": [10.5, 10.5, 28.0], "elements": "O Si Si O Si Si O O O O O O O O Si Si O Si O O Si O Si O O O O O O O O O Si Si Si Si O Si O O O O O O O O O Si Si Si O O Si O Si Si Si O O Si O Si O O O O O O O O Si O O O O Hf O Hf Hf O O Hf O O Hf O O O O O O O O O Hf O O O O Hf Hf O Hf Hf Hf O O Hf O Hf O O Hf Hf Hf O Hf O Hf Hf O Hf O O O O O O O O O O O O Hf O O Hf O O Hf Hf O O O O O Gd O O Gd Gd O Gd", "tags": "0011110101001001111010101000011110000011100111111000010001011110000010012121122121112112222211121212122112222122222112121111111221211112222112121111111111", "positions_angstrom": [[3.792, 8.636, 7.768], [7.759, 6.128, 6.035], [9.528, 1.153, 9.538], [1.348, 9.058, 14.44], [10.366, 8.818, 8.961], [1.412, 10.374, 10.8], [2.529, 9.743, 5.839], [4.243, 4.949, 9.97], [0.84, 8.974, 7.642], [9.662, 7.397, 8.923], [9.82, 1.981, 8.171], [0.315, 0.647, 6.151], [0.835, 8.96, 10.28], [5.934, 2.507, 5.745], [5.158, 8.145, 8.51], [0.363, 10.013, 13.623], [6.768, 5.772, 11.81], [3.173, 1.257, 9.152], [0.009, 0.916, 14.347], [5.305, 6.587, 8.127], [4.464, 3.452, 10.591], [7.894, 6.068, 7.646], [8.447, 8.299, 12.698], [7.062, 10.428, 5.699], [5.925, 2.89, 9.919], [6.581, 5.103, 5.587], [7.075, 1.338, 7.897], [5.059, 8.904, 5.462], [7.426, 7.683, 5.626], [5.316, 8.346, 10.085], [4.623, 9.57, 12.206], [6.182, 0.301, 10.339], [8.35, 5.876, 11.499], [0.003, 4.905, 6.174], [1.467, 10.311, 6.924], [2.9, 5.617, 5.968], [6.392, 8.9, 7.767], [5.436, 4.038, 6.052], [8.104, 7.3, 13.93], [7.056, 8.93, 12.101], [8.396, 1.834, 10.434], [0.161, 3.307, 6.021], [8.515, 2.015, 5.848], [9.043, 7.339, 11.536], [0.432, 1.088, 10.412], [4.926, 3.24, 12.111], [3.16, 2.638, 10.024], [4.737, 5.23, 15.964], [6.091, 1.436, 9.169], [7.073, 1.446, 6.278], [10.377, 5.223, 7.773], [4.625, 1.343, 8.476], [3.629, 8.592, 6.132], [8.712, 5.198, 10.025], [6.535, 8.962, 6.128], [9.963, 1.967, 6.551], [4.356, 5.309, 8.392], [4.307, 8.894, 18.729], [9.2, 5.596, 5.453], [6.978, 10.371, 16.679], [2.922, 0.098, 10.271], [5.822, 9.453, 11.159], [9.315, 10.069, 9.075], [1.372, 5.433, 5.5], [4.016, 4.548, 5.381], [2.956, 5.472, 7.594], [5.168, 4.098, 7.668], [2.117, 0.875, 7.998], [2.699, 2.69, 14.095], [3.246, 7.139, 5.56], [9.157, 5.873, 8.626], [7.803, 10.586, 15.298], [3.947, 7.56, 22.387], [10.056, 3.519, 14.729], [0.449, 10.374, 22.342], [2.016, 2.15, 18.414], [5.723, 6.47, 16.273], [0.449, 3.754, 20.852], [3.949, 9.006, 20.865], [1.811, 0.969, 16.567], [5.701, 5.169, 20.371], [0.588, 9.808, 17.282], [5.044, 4.962, 14.352], [1.536, 10.329, 12.437], [3.948, 3.754, 20.854], [9.799, 8.624, 16.395], [4.047, 6.238, 18.353], [5.701, 10.419, 20.381], [0.448, 5.12, 22.327], [7.446, 10.374, 22.342], [7.451, 5.121, 22.327], [2.199, 5.168, 20.371], [0.216, 8.654, 18.776], [9.515, 9.486, 12.946], [2.355, 5.203, 18.193], [7.446, 2.316, 22.383], [8.924, 5.874, 16.356], [7.446, 7.561, 22.386], [7.588, 7.566, 18.501], [5.698, 6.416, 21.957], [5.577, 7.498, 18.196], [3.946, 2.314, 22.385], [0.449, 9.008, 20.868], [8.719, 1.803, 14.934], [9.412, 7.238, 17.761], [2.199, 2.639, 20.57], [9.199, 7.893, 20.576], [7.448, 9.007, 20.866], [9.197, 10.42, 20.386], [5.422, 2.598, 18.222], [5.698, 7.893, 20.574], [2.198, 10.42, 20.383], [9.198, 6.415, 21.957], [9.197, 1.172, 21.966], [2.198, 6.416, 21.957], [9.186, 2.059, 16.768], [8.906, 1.534, 18.665], [0.448, 2.316, 22.382], [1.925, 7.198, 15.652], [5.698, 1.169, 21.964], [7.212, 2.534, 13.828], [9.518, 5.479, 14.568], [5.119, 3.737, 16.527], [4.128, 0.355, 14.722], [5.955, 1.194, 16.792], [0.664, 6.38, 14.361], [7.362, 2.892, 18.769], [9.197, 2.641, 20.572], [3.952, 10.372, 22.339], [3.164, 5.652, 16.057], [3.949, 5.12, 22.328], [3.749, 3.678, 18.804], [0.342, 0.974, 18.589], [3.745, 7.849, 14.393], [1.311, 2.561, 15.333], [9.199, 5.168, 20.37], [5.696, 2.64, 20.571], [7.447, 3.755, 20.853], [2.199, 7.894, 20.575], [2.24, 8.815, 16.804], [3.29, 9.582, 13.625], [2.198, 1.171, 21.965], [0.781, 3.744, 18.846], [0.448, 7.56, 22.386], [2.083, 3.507, 16.849], [7.935, 10.453, 17.996], [0.996, 6.425, 17.321], [3.984, 10.197, 17.001], [8.955, 4.822, 12.587], [5.99, 9.083, 16.675], [7.326, 3.267, 11.789], [4.843, 2.606, 14.35], [3.886, 1.302, 18.426], [5.838, 6.907, 13.871]]}, "run_times": ["melt and quench of 2 cells with the learned potential PET-MAD, 64 runs (154 atoms): 1,945 to 4,539 s each on 4 vCPUs (AMD EPYC, Intel Xeon).", "r²SCAN relaxation in VASP, 128 runs (154 atoms): 628 to 22,147 s each on 16 vCPUs (AMD EPYC, Intel Xeon).", "HSE06 single point in VASP, 4 runs (154 atoms): 990 to 1,889 s each on 16 vCPUs (AMD EPYC)."]}